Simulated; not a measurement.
{"formula": "Hf3Ni3As4", "space_group": "I-43d", "property": "refractive index and optical absorption", "method": {"name": "r²SCAN by independent particles, moved to HSE06's gap, without excitons, local fields, phonons or spin–orbit coupling", "program": "dft", "known_error": "In our tests on 54 crystals with direct gaps over 1.2 eV, it missed the refractive index measured below the gap by 3% on average, while Abbe numbers were about a quarter too high, and absorption near the edge was often only half the measured."}, "notes": ["The onsets share the error of HSE06's gap. In our tests on eight compounds of Cr, Fe, Co or Ni without moments, HSE06's gap was always wider than the measured one, by 0.5 to 2.3 eV, about as much as it lay above plain r²SCAN's.", "Coordinates of k are in the reciprocal axes of the conventional cell."], "caution": "Some of these results are doubtful; see the notes after them.", "structure": {"cell": {"a": 8.585}, "sites": [["Hf", "12a", 0.375, 0, 0.25], ["Ni", "12b", 0.875, 0, 0.25], ["As", "16c", 0.0802, 0.0802, 0.0802]], "relaxed_in": "r²SCAN", "starting_structure": "a calculated one from the Alexandria database"}, "values": {"refractive_index_at_long_wavelengths": 4.64, "electronic_permittivity": 21.5, "refractive_index_at_589_nm": 5.18, "abbe_number": null, "onset_of_direct_absorption_at_1_per_μm_eV": 1.41, "onset_above_band_gap_eV": 0.17, "onset_of_direct_absorption_at_10_per_μm_eV": 1.65, "direct_absorption_at_589_nm_per_μm": 50, "efficiency_of_an_ideal_solar_cell_0.5_μm_thick_by_direct_absorption_percent": 27.9}, "ground_state": {"method": "r²SCAN", "program": "dft", "energy_above_hull_meV_per_atom": 0, "magnetic_order": "none"}, "notes_on_the_results": {"notes": ["Every transition is moved up by 0.21 eV, which makes the least direct gap 1.37 eV, as in HSE06. The band gap in HSE06 is 1.24 eV, and without phonons nothing is absorbed between the two.", "The transition across r²SCAN's least direct gap, at a point near k = (0.21, 0.02, 0), is weak: its Kane energy 2|p|²/m is 0.10 eV, as a mean over polarisations. That is summed over the 2 transitions within about 0.03 eV of the lowest. The first transition at that point whose mean Kane energy is 1 eV or more lies 0.63 eV higher.", "Up to 8 eV, the mean ε₂, smoothed by 0.1 eV, has peaks of 30 at 2.0 eV and 29 at 2.7 eV.", "Light of 589 nm lies above the direct gap, so the index there is the real part of a complex one, which we haven't tested and which can change fast with the wavelength. The index doesn't rise from 656 nm to 486, where it is 6.77 and 5.13, so it has no Abbe number.", "Sunlight (AM1.5G) offers 38.0 mA/cm² above the band gap of 1.24 eV, of which a film 500 nm thick on a mirror, with no reflection at its front, absorbs 32.2 by direct transitions. With only the radiative loss of a perfect absorber with that gap, a film's efficiency would be 27.9%.", "Spin–orbit coupling, which is left out, narrows the band gap by 0.05 eV, but hardly changes the least direct one.", "The remaining notes are on the crystal's structure and ground state.", "At its size, the gap in r²SCAN is typically 20 to 40% too narrow, by our tests, and can be under half the real one."]}, "run_times": {"this_property": ["HSE06 single point with band energies (20 atoms, 4×4×4 k-mesh, bands at 2 k-points): 66 s on 32 vCPUs (AMD EPYC).", "r²SCAN single point with independent-particle optics (20 atoms, 4×4×4 k-mesh, 318 bands, k·p interpolation between the k-points): 2.4 min on 4 vCPUs (AMD EPYC).", "r²SCAN single point with independent-particle optics (20 atoms, 4×4×4 k-mesh, 1 k-point for the optics, 87 empty bands): 63 s on 4 vCPUs (AMD EPYC).", "Together these used 49 vCPU-minutes."]}}